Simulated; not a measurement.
{"formula": "Y2MnF8", "space_group": "C2/m", "property": "electric field gradients and quadrupole couplings", "method": {"name": "r²SCAN+U (U = 1.7 eV on Mn)", "program": "dft", "known_error": "In our tests on 74 crystals, none a known magnet or with a U, 83 quadrupole couplings lay typically 10% from the measured ones, but small ones can be far off, and in four salts with nearly degenerate d orbitals Fe's Mössbauer splittings were mostly 1.6 to 3 times too large."}, "notes": ["The gradients are for atoms at rest. Vzz is the tensor's principal value of largest size. A coupling is the size of eQVzz/h, for the isotope's tabulated quadrupole moment Q (Stone, IAEA, INDC(NDS)-0833, 2021). A site's number counts its element's sites in the structure's order.", "The gradients are those of the magnetic state, whose order, uneven filling of the orbitals or slight distortion can give a site a gradient or an asymmetry that the structure's symmetry forbids. Where it makes a site's atoms differ, the largest is given. An NQR line leaves out the hyperfine field of that order, which would split it.", "The remaining notes are on the crystal's structure and ground state.", "In our tests on five chlorides and bromides, the gap in r²SCAN with a U was up to 1.5 eV too narrow. We have tested no fluoride, whose gap may be several eV too narrow.", "r²SCAN+U can choose the wrong magnetic order, or give one to a crystal that really has none."], "caution": "Some of these results are doubtful; see the notes after them.", "values": {"sites": {"Y": {"Vzz_1e21_V_per_m2": 5.78, "asymmetry": 0.4}, "Mn": {"Vzz_1e21_V_per_m2": 4.94, "asymmetry": 0.15, "Vzz_axis": "at 71° to its shortest bond (to F)", "isotope": "55Mn", "quadrupole_coupling_size_MHz": 39.4, "highest_NQR_line_MHz": 11.8}, "F1": {"Vzz_1e21_V_per_m2": -5.42, "asymmetry": 0.48}, "F2": {"Vzz_1e21_V_per_m2": 1.8, "asymmetry": 0.82}, "F3": {"Vzz_1e21_V_per_m2": -3.07, "asymmetry": 0.65}, "F4": {"Vzz_1e21_V_per_m2": -4.56, "asymmetry": 0.16}}}, "structure": {"cell": {"a": 14.352, "b": 3.612, "c": 5.321, "beta": 109.79}, "sites": [["Y", "4i", 0.3262, 0, 0.317], ["Mn", "2a", 0, 0, 0], ["F", "4i", 0.0936, 0, 0.4305], ["F", "4i", 0.1773, 0, 0.9619], ["F", "4i", 0.2813, 0, 0.676], ["F", "4i", 0.4596, 0, 0.1814]], "relaxed_in": "r²SCAN+U (U = 1.7 eV on Mn)", "starting_structure": "a calculated one from the Alexandria database"}, "ground_state": {"method": "r²SCAN+U", "program": "dft", "energy_above_hull_meV_per_atom": 47, "magnetic_order": "antiferromagnetic"}, "notes_on_the_results": {"notes": ["By Löwdin's projections, Mn's d orbitals hold 5.15 electrons, and dxy + dx²−y² − (dxz + dyz)/2 − dz² is +0.03, with z along the axis of Vzz. These counts move charge from anions to cations, so they compare only between sites with like neighbours, and to about 0.03 electron. A positive imbalance makes Vzz more positive, but uneven p orbitals, which aren't counted, often outweigh it.", "Where the asymmetry is near 1, Vzz's sign and axis say little."]}, "run_times": {"this_property": ["r²SCAN+U single point with electric field gradients (22 atoms, 192 k-points, spin-polarised): 26 s on 16 vCPUs (AMD EPYC).", "r²SCAN+U single point (22 atoms, 192 k-points, spin-polarised): 41 s on 16 vCPUs (AMD EPYC).", "Together these used 18 vCPU-minutes."]}}